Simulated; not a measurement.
{"formula": "ZnInGaO4", "space_group": "R3m", "property": "a dopant's or impurity's charge states, levels and formation energy", "of": {"defect": "Mn on Ga's site"}, "series": ["Guests on Ga's site in ZnInGaO4 (R3m)", "Mn on Ga's site in different crystals"], "results": {"r²SCAN": {"method": {"name": "r²SCAN supercell at one k-point, searched from several starting structures in PBEsol, corrected for its size, and set against HSE06's band edges, with the energies of the states that are stable or nearly so from a larger supercell of 175 atoms", "program": "VASP 6.6.1 for the supercells and the alignment of the band edges, and our DFT code for the host's permittivities, gap in HSE06 and competing phases, with our own scripts for the search, the relaxations and the size correction", "known_error": "As it's run here, against 45 measured levels of 3d metals on a site (19 in Si or Ge), this method was 0.21 eV off on average, or 17% of the gap (101% at worst), and mostly too high, where guessing mid-gap is 24% off. Any that it didn't find in the gap (8) count as at its edge. That missed our pass mark, since it often mistook the change from one guest to another. As it's run here, 30 levels of 3d metals were 0.19 eV from measured ones on average, or 22% of their mean depth, and mostly too high. Any that it didn't find in the gap (1) count as at its edge. The tests of the method as it's run here weren't blind: the calculation, and our rules for which values count, were refined after results on those cases had been seen, though nothing was fitted to them. With earlier builds and no larger supercell, a blind test passed our mark on 28 levels of Ti to Cu, nearly all in tetrahedral semiconductors, whose depths were 0.18 eV from measured ones on average (21% of the mean depth), though both in gaps of over 3.5 eV were 0.8 eV too high. Formation energies were checked only for 8 interstitial 3d metals in Si, and were 0.43 eV (16%) from measured ones on average, and mostly too low.", "formation_energies": "They are VASP's, all lowered by 0.03 eV, which is our DFT code's difference from it on single points at a charge of 0, each with its own elements. That is because VASP's PAW files here are lighter. At a charge of +2 the shifted energy still lies about 0.12 eV above our DFT code's."}, "values": {"host_band_gap_in_HSE06_eV": 3.03, "stable_charges": [2, 1, 0], "further_charges_may_be_stable": true, "transition_levels": [{"charges": "+2/+1", "above_valence_band_eV": 0.39, "below_conduction_band_eV": 2.63}, {"charges": "+1/0", "above_valence_band_eV": 1.03, "below_conduction_band_eV": 1.99}], "formation_energy_with_fermi_level_at_valence_band_top_eV": {"+2": -1.45, "+1": -1.05, "0": -0.02}, "formation_energy_with_fermi_level_in_mid_gap_eV": -0.02, "growth_for_these_energies": {"favours_the_defect": "most", "chemical_potentials_from_elements_at_0_K_eV": {"Mn": -2.6, "Ga": -2.5}, "in_equilibrium_with": ["the phases into which the crystal would decompose, in its place", "solid ZnGa₂O₄ from the Materials Project", "solid ZnMn₂O₄ from the Materials Project"]}, "unpaired_electrons": {"+2": 2, "+1": 3, "0": 4}, "capture_of_a_carrier": {"charge_before": 1, "captures": "electron", "zero_phonon_line_eV": 1.99, "relaxation_energy_eV": 0.98, "mean_phonon_energy_meV": 75, "huang_rhys_factor": 13.1, "classical_barrier_to_nonradiative_capture_eV": 0.26, "emission_peak_if_radiative_eV": 1.01, "emission_width_at_300_K_eV": 0.67}}, "bader_charges": {"method": "Bader's partition of r²SCAN's density in our DFT code, on VASP's structures and spins, in units of e. They are usually much smaller than formal charges.", "by_the_cell's_charge": {"+2": {"guest": 2.02, "atom_that_it_replaces": 1.99, "nearest_neighbours": [{"element": "O", "count": 5, "mean_charge": -1.14, "in_the_perfect_crystal": -1.33}]}, "+1": {"guest": 1.96, "atom_that_it_replaces": 1.99, "nearest_neighbours": [{"element": "O", "count": 5, "mean_charge": -1.22, "in_the_perfect_crystal": -1.33}]}, "0": {"guest": 1.79, "atom_that_it_replaces": 1.99, "nearest_neighbours": [{"element": "O", "count": 5, "mean_charge": -1.3, "in_the_perfect_crystal": -1.33}]}}}, "second_code": {"method": "Our DFT code repeated the stable states in r²SCAN as single points on VASP's structures and spins, with its own PAW files and its own energies of the elements. It then searched each for a lower electronic state, with the spin free and the atoms held. The structures, the band edges, any change in a larger supercell and any hydrogen-like estimate are taken from the first calculation, so those aren't checked.", "levels_above_valence_band": {"(+2/+1)": {"VASP_eV": 0.39, "dft_eV": 0.46, "difference_as_percent_of_the_gap": 2.3}, "(+1/0)": {"VASP_eV": 1.03, "dft_eV": 1.09, "difference_as_percent_of_the_gap": 1.8}}, "formation_energy_from_the_elements_in_mid_gap": {"VASP_eV": -0.08, "dft_eV": -0.12}, "search_by_charge": {"+2": "It found no state more than 0.05 eV lower.", "+1": "It found no state more than 0.05 eV lower.", "0": "It found no state more than 0.05 eV lower."}}}, "HSE06": {"method": {"name": "HSE06 supercell at one k-point, with the atoms relaxed from where r²SCAN left them after a search in PBEsol, and corrected for its size, with r²SCAN's changes of energy in a larger supercell of 175 atoms", "program": "Our DFT code, after the semilocal runs in VASP 6.6.1, with our own scripts for the search, the relaxations and the size correction", "known_error": "As it's run here, against 45 measured levels of 3d metals on a site (19 in Si or Ge), this method was 0.18 eV off on average, or 16% of the gap (101% at worst), where guessing mid-gap is 24% off. Any that it didn't find in the gap (7) count as at its edge. That missed our pass mark, since it often mistook the change from one guest to another. As it's run here, 30 levels of 3d metals were 0.18 eV from measured ones on average, or 21% of their mean depth. Any that it didn't find in the gap (5) count as at its edge. The tests of the method as it's run here weren't blind: the calculation, and our rules for which values count, were refined after results on those cases had been seen, though nothing was fitted to them."}, "values": {"host_band_gap_eV": 3.06, "stable_charges": null, "transition_levels": [{"charges": "+1/0", "above_valence_band_eV": null, "below_conduction_band_eV": null}]}}, "DD-RSH-CAM": {"method": {"name": "DD-RSH-CAM supercell at one k-point, with the atoms relaxed from where r²SCAN left them after a search in PBEsol, and corrected for its size, with r²SCAN's changes of energy in a larger supercell of 175 atoms", "program": "Our DFT code, after the semilocal runs in VASP 6.6.1, with our own scripts for the search, the relaxations and the size correction", "known_error": "As it's run here, against 42 measured levels of 3d metals on a site (19 in Si or Ge), this method was 0.23 eV off on average, or 19% of the gap (89% at worst), where guessing mid-gap is 24% off. Any that it didn't find in the gap (7) count as at its edge. That missed our pass mark, since it often mistook the change from one guest to another. It gave no value for 3 more. As it's run here, 27 levels of 3d metals were 0.44 eV from measured ones on average, or 51% of their mean depth. We count that as a miss. Any that it didn't find in the gap (7) count as at its edge. It gave no value for 3 more, which may be the harder ones. The tests of the method as it's run here weren't blind: the calculation, and our rules for which values count, were refined after results on those cases had been seen, though nothing was fitted to them."}, "values": {"host_band_gap_eV": 4.49, "stable_charges": null, "transition_levels": null}}}, "agreement": "This defect has settled charges or levels only in r²SCAN, so no other functional confirms them. At a charge of +4 their spins differ, with a net moment of 0 μB in r²SCAN, 4 μB in HSE06 and 4 μB in DD-RSH-CAM.", "formation_energy_from_the_elements_in_mid_gap": {"about": "The guest comes from its element at 0 K, and any atom that it replaces returns to its own, so no compound limits their chemical potentials. The Fermi level is in the middle of HSE06's gap, and each method has its own lowest charge there. The elements have r²SCAN's structures and magnetic orders in each method, but for weak moments and moves worth under 0.05 eV, and any change that r²SCAN found in a larger supercell is added in each. Unless it's noted otherwise, the r²SCAN and rev-vdW-DF2 values are VASP's, shifted by our DFT code's difference from it on single points in r²SCAN. The HSE06 value comes from the same code and supercells as its levels, with no dispersion forces. The rev-vdW-DF2 value comes from single points in VASP on r²SCAN's structures and spins, at each charge within 0.5 eV of the lowest in r²SCAN. HSE06's and rev-vdW-DF2's formation energies haven't been checked against measurements.", "r²SCAN": {"program": "VASP, shifted towards our DFT code", "charge": 0, "energy_eV": -0.12}, "HSE06": {"no_value": "It isn't settled in this method."}, "rev-vdW-DF2": {"program": "VASP, shifted towards our DFT code", "charge": 0, "energy_eV": 0.38}, "agreement": {"on_the_sign": "they disagree", "spread_eV": 0.5, "spread_as_percent_of_the_mean_size": 200}}, "explaining_quantities": {"about": "These are for the first supercell, and the charges that came out stable, except those whose energy is only an estimate. Each functional relaxes from the last one's structure, and stops once it's predicted to gain under 8 meV more (16 in r²SCAN, after its first step), so distances may be a few hundredths of an Å off its own minimum, or still the last one's. One k-point can split bonds that should be equal, by as much as 6% for a soft centre in a narrow gap, and so a splitting of that size doesn't show a real distortion. A guest's move off its site may be false too. Orbitals are Kohn–Sham ones at the supercell's one k-point, which misses the band edges, and count from that functional's own valence-band top with no correction for the cell's charge, so they aren't transition levels. The nearest atoms needn't all be bonded.", "host_band_edges_on_r²SCAN's_structure_with_the_mean_potentials_aligned": {"r²SCAN": {"valence_band_top_eV": 0.0, "conduction_band_bottom_eV": 1.76}, "HSE06": {"valence_band_top_eV": -0.96, "conduction_band_bottom_eV": 2.07}}, "host_static_permittivity_in_r²SCAN_principal_values": [9.4, 9.4, 13.0], "r²SCAN": {"moments_and_shares": "within VASP's atomic spheres", "nearest_atoms_of_the_replaced_atom_Å": {"O": [1.91, 1.91, 1.91, 1.95, 1.97]}, "by_charge": {"+2": {"nearest_atoms_Å": {"O": [1.76, 1.76, 1.76, 1.87, 1.93]}, "guest_off_its_site_Å": 0.03, "largest_move_of_a_host_atom_Å": 0.16, "the_cell's_moment_μB": 2, "moment_on_the_guest_μB": 2.12, "highest_filled_orbital": {"eV": -0.25, "percent_on_the_guest": 4}, "lowest_empty_orbital": {"eV": 0.31, "percent_on_the_guest": 52}}, "+1": {"nearest_atoms_Å": {"O": [1.83, 1.85, 1.85, 1.89, 1.91]}, "guest_off_its_site_Å": 0.05, "largest_move_of_a_host_atom_Å": 0.13, "the_cell's_moment_μB": 3, "moment_on_the_guest_μB": 2.82, "highest_filled_orbital": {"eV": -0.18, "percent_on_the_guest": 6}, "lowest_empty_orbital": {"eV": 0.58, "percent_on_the_guest": 59}}, "0": {"nearest_atoms_Å": {"O": [1.91, 1.92, 1.96, 1.96, 1.97]}, "guest_off_its_site_Å": 0.0, "largest_move_of_a_host_atom_Å": 0.05, "the_cell's_moment_μB": 4, "moment_on_the_guest_μB": 3.66, "highest_filled_orbital": {"eV": 0.19, "percent_on_the_guest": 51}, "lowest_empty_orbital": {"eV": 2.44, "percent_on_the_guest": 62}}}}, "HSE06": {"moments_and_shares": "Hirshfeld's and Voronoi's, in our DFT code", "nearest_atoms_of_the_replaced_atom_Å": {"O": [1.91, 1.91, 1.91, 1.95, 1.97]}, "by_charge": {"+4": {"is_settled": false, "nearest_atoms_Å": {"O": [1.72, 1.72, 1.72, 1.88, 1.9]}, "guest_off_its_site_Å": 0.01, "largest_move_of_a_host_atom_Å": 0.39, "the_cell's_moment_μB": 4, "moment_on_the_guest_μB": 2.02, "highest_filled_orbital": {"eV": 0.02, "percent_on_the_guest": 2}, "lowest_empty_orbital": {"eV": 2.17, "percent_on_the_guest": 0}}, "+1": {"is_settled": false, "nearest_atoms_Å": {"O": [1.81, 1.84, 1.85, 1.88, 1.9]}, "guest_off_its_site_Å": 0.05, "largest_move_of_a_host_atom_Å": 0.14, "the_cell's_moment_μB": 3, "moment_on_the_guest_μB": 2.82, "highest_filled_orbital": {"eV": -0.18, "percent_on_the_guest": 2}, "lowest_empty_orbital": {"eV": 1.94, "percent_on_the_guest": 56}}, "0": {"is_settled": false, "nearest_atoms_Å": {"O": [1.9, 1.91, 1.97, 1.97, 1.97]}, "guest_off_its_site_Å": 0.01, "largest_move_of_a_host_atom_Å": 0.06, "the_cell's_moment_μB": 4, "moment_on_the_guest_μB": 3.66, "highest_filled_orbital": {"eV": -0.01, "percent_on_the_guest": 18}, "lowest_empty_orbital": {"eV": 4.07, "percent_on_the_guest": 57}}}}, "DD-RSH-CAM": {"moments_and_shares": "Hirshfeld's and Voronoi's, in our DFT code", "nearest_atoms_of_the_replaced_atom_Å": {"O": [1.91, 1.91, 1.91, 1.95, 1.96]}, "by_charge": {"+4": {"is_settled": false, "nearest_atoms_Å": {"O": [1.75, 1.76, 1.76, 1.86, 1.88]}, "guest_off_its_site_Å": 0.0, "largest_move_of_a_host_atom_Å": 0.43, "the_cell's_moment_μB": 4, "moment_on_the_guest_μB": 2.85, "highest_filled_orbital": {"eV": 0.09, "percent_on_the_guest": 1}, "lowest_empty_orbital": {"eV": 2.93, "percent_on_the_guest": 34}}, "0": {"is_settled": false, "nearest_atoms_Å": {"O": [1.9, 1.9, 1.97, 1.97, 1.98]}, "guest_off_its_site_Å": 0.0, "largest_move_of_a_host_atom_Å": 0.06, "the_cell's_moment_μB": 4, "moment_on_the_guest_μB": 3.77, "highest_filled_orbital": {"eV": -0.05, "percent_on_the_guest": 2}, "lowest_empty_orbital": {"eV": 5.58, "percent_on_the_guest": 1}}}}}, "structure": {"host": {"relaxed_in": "r²SCAN", "relaxed_by": "our DFT code", "cell": {"a": 3.311, "c": 25.765}, "sites": [["Zn", "3a", 0, 0, 0], ["In", "3a", 0, 0, 0.2157], ["Ga", "3a", 0, 0, 0.4317], ["O", "3a", 0, 0, 0.0977], ["O", "3a", 0, 0, 0.3553], ["O", "3a", 0, 0, 0.5074], ["O", "3a", 0, 0, 0.9235]], "starting_structure": "a calculated one from the Materials Project"}, "defect_in_r²SCAN": {"supercell_vectors_Å": [[-4.966, -8.601, 0.0], [4.966, -8.601, 0.0], [-1.655, -4.779, 8.588]], "the_16_nearest_atoms_from_the_guest_by_charge_Å": {"+2": [["O", 1.52, 0.87, -0.03], ["O", -1.52, 0.88, -0.04], ["O", 0.0, -1.76, -0.03], ["O", -0.01, 0.0, 1.87], ["O", 0.0, 0.0, -1.93], ["Zn", 1.65, 0.94, -2.6], ["Zn", 0.01, -1.9, -2.6], ["Zn", -1.65, 0.95, -2.62], ["Ga", -1.65, 2.9, -0.02], ["Ga", -1.69, -2.88, -0.03], ["Ga", -3.34, -0.03, -0.02], ["Ga", 1.64, 2.9, -0.03], ["Ga", 1.7, -2.88, -0.02], ["Ga", 3.34, -0.03, -0.02], ["In", 1.67, 0.96, 3.03], ["In", 0.0, -1.92, 3.03]], "+1": [["O", -1.58, 0.92, -0.02], ["O", 1.55, 1.01, -0.02], ["O", -0.09, -1.85, -0.02], ["O", -0.02, 0.01, 1.89], ["O", -0.01, 0.0, -1.91], ["Zn", -0.06, -1.91, -2.56], ["Zn", 1.62, 1.0, -2.57], ["Zn", -1.67, 0.97, -2.57], ["Ga", 1.62, -2.86, -0.01], ["Ga", 3.28, 0.03, -0.01], ["Ga", -3.34, 0.0, -0.01], ["Ga", -1.73, -2.86, -0.01], ["Ga", -1.67, 2.9, -0.01], ["Ga", 1.61, 2.93, -0.01], ["In", -0.05, -1.9, 3.02], ["In", 1.62, 1.0, 3.02]], "0": [["O", 0.0, 0.0, 1.91], ["O", 0.0, 0.0, -1.92], ["O", -0.01, -1.96, -0.01], ["O", 1.7, 0.99, -0.01], ["O", -1.7, 0.98, -0.02], ["Zn", -1.67, 0.96, -2.51], ["Zn", 1.66, 0.96, -2.52], ["Zn", -0.01, -1.93, -2.52], ["Ga", 1.65, -2.87, 0.0], ["Ga", 3.31, 0.0, 0.0], ["Ga", -1.66, -2.87, 0.0], ["Ga", -1.66, 2.88, 0.0], ["Ga", -3.32, 0.0, 0.0], ["Ga", 1.66, 2.88, 0.0], ["In", -1.67, 0.96, 3.0], ["In", -0.01, -1.92, 3.01]]}}}, "notes": {"on all the methods": ["Charges from +4 to 0 were calculated, in a supercell of 63 atoms whose images lie 9.9 Å apart. There, at one mean-value k-point, away from Γ, VASP relaxed 41 defect structures with PBEsol, and then, with r²SCAN, the best at each charge that the defect held. A relaxation stops, often at its first step in the second functional, once it is predicted to gain under 4 meV more in the first or 8 meV in the second (16 after its first step), and that gain is counted. One that runs out of steps may have up to 50 meV left. The size correction (after Kumagai and Oba) uses a static permittivity of 9.4 to 13.0 by axis. Of the structures in PBEsol, 12 began from random distortions, at charges of +2, +1 and 0. Where PBEsol left other forms near the best there, the lowest few were relaxed in r²SCAN too. That stage found no clearly lower state that is counted.", "Only the nearest neighbours are listed, so longer bonds may be left out.", "Every value leaves out spin–orbit coupling, which in r²SCAN narrows the host's gap by 0.02 eV (1%).", "The host was relaxed with its symmetry kept. On a coarser k-mesh that both codes took, VASP's gap with the supercell's PAW files differs from our DFT code's in HSE06 by −0.051 eV (−1.7%), and in DD-RSH-CAM by −0.065 eV (−1.5%). The conduction-band bottom is set by our DFT code's gap, so depths below it from VASP's cells would change by as much against VASP's own.", "DD-RSH-CAM's share of exact exchange comes from the electronic permittivity in r²SCAN, and wasn't made self-consistent. Fitted to the screening in the random-phase approximation on r²SCAN's bands, its inverse range is 1.45 Å⁻¹.", "The search can still miss a lower structure. In 91 settled defects of a random sample, twelve further random starting structures at each charge that they held lowered the least energy at some Fermi level by over 0.1 eV in 11, in r²SCAN's first supercell. The median of those falls was 0.4 eV (17% of the gap), and the largest 1.9 eV. Counting unstable charges too, 27 of 424 states fell by over 0.1 eV. This record's values include no such further random structures.", "To scale any error here, 0.1 eV is 3.3% of this crystal's gap in HSE06. The tests and other runs of ours that the methods' notes cite mostly used earlier builds of the programs."], "on r²SCAN": ["Aligned by the mean electrostatic potential, HSE06's valence-band top lies 0.96 eV below r²SCAN's, and its conduction-band bottom 0.32 eV above r²SCAN's, whose gap is 1.76 eV with the supercell's settings. Unless it is said below, a deep level stays put while those edges move, so its depth changes by that edge's shift.", "With r²SCAN, VASP also relaxed the states that are stable or nearly so in a larger supercell, of 175 atoms whose images lie 12.8 Å apart, and corrected them likewise. That changed their energies by +0.05 eV at +2, +0.05 eV at +1 and +0.01 eV at 0. The results include those changes, while the structures and the relaxation that follows a capture are the first cell's. Any other charge takes the change of the nearest one that was repeated. Counting from the valence-band top, the first cell alone gave (+2/+1) at 0.40 eV; (+1/0) at 1.07 eV.", "At a charge of +2, with two unpaired electrons and 89% of the atoms' spin on one Mn, it has 5 O at 1.76 to 1.93 Å, where Ga had 5 O at 1.91 to 1.97 Å. At a charge of +1, with three unpaired electrons and 94% of the atoms' spin on one Mn, it has 5 O at 1.83 to 1.91 Å, where Ga had 5 O at 1.91 to 1.97 Å. At a charge of 0, with four unpaired electrons and 94% of the atoms' spin on one Mn, it has 5 O at 1.91 to 1.97 Å, where Ga had 5 O at 1.91 to 1.97 Å.", "These energies put the crystal 22 meV per atom above its competing phases of other formulas, which is within the functional's error, so it is taken as level with them, which narrows the chemical potentials' range or fixes them.", "At a charge of +1 the defect can capture an electron from the conduction-band bottom, which frees 1.99 eV. The atoms then move, by 1.7 amu^½ Å in mass-weighted distance, and give 0.98 eV to phonons, so the emission peaks at 1.01 eV. Of that relaxation, 0.30 eV is the correction for the cell's size, mostly for the ions' polarisation beyond it. The motion and its forces are only those within the cell. By the forces that set off that motion, the phonons' mean energy is 75 meV, and so the Huang–Rhys factor is 13. That makes the band 0.64 eV wide at half its height in the cold, and 0.67 eV at 300 K. The two states' parabolas cross 0.26 eV up, which is the classical barrier to capture without light. Any error in HSE06's gap passes into these energies. Stiff modes rule the phonons' mean energy, so the Huang–Rhys factor is a lower bound. This isn't the light of a transition within Mn's own d or f shells, which wasn't calculated. In our tests of an earlier version of this method in GaN, emission peaks were 0.15 to 0.9 eV too low, or 4 to 26% of its gap.", "Where Mn has a partly filled d or f shell, its levels are less sure, since r²SCAN misplaces such a shell. At a charge of +4 a state with four unpaired electrons lay lowest in PBEsol, but had some of its charge in a band. So the one that was kept, with no unpaired electrons, may be an excited state, and that charge more stable than it seems. No run was made at a negative charge, since the search stops where PBEsol shows no level of the defect's own for more electrons, so such a state isn't ruled out.", "No formation energy is given at a charge of +4, where the spin that lay lowest in PBEsol had some of its charge in a band, so that the one that was kept may be an excited state.", "O₂ is taken as no richer than at 1000 K and 1 bar, and all else is at 0 K. With the Fermi level less than 1.05 eV above the valence-band top its energy is below zero, so it would form until it had pushed the Fermi level back. When neutral it costs about nothing, so it mixes freely with the host.", "The level (+2/+1) lies inside r²SCAN's own valence band, and would leave the gap if it moved with that edge to HSE06's. By this method, the last hole at a charge of +2 is bound hardly more deeply, if at all, than one that traps itself in the perfect crystal, which gains perhaps 0.25 eV with its self-interaction avoided. So it may belong or pass to the host, and that charge may not be stable. HSE06 often makes so wide a gap too narrow, by a few tenths of an eV or, in the widest, by over 2 eV, so levels may lie further from one edge or both than is given, and one just inside the true gap may be missed. The edges' error also passes into the formation energies of charged states, and of those with a shallow or localised carrier.", "The chemical potentials rest on energies at 0 K in r²SCAN, by our DFT code, of the elements, the host and any competing phases, each relaxed within its symmetry and searched for lower magnetic states in small cells. Those phases were picked from lists of known and predicted crystals by earlier calculations and learned potentials' estimates, so one may have been missed. Unmeasured cells that seem to be only the host with a little of the guest weren't counted.", "The formation energy depends only on the difference between the two chemical potentials, and other pairs may give the same."], "on HSE06": ["Our DFT code then relaxed the perfect cell and five of the defect's structures in HSE06, on the same lattice. The perfect cell's atoms moved by up to 0.01 Å, which gained 0.02 eV, and the defect's structures were given the same moves beforehand. The valence-band top and the gap of 3.06 eV are HSE06's by our DFT code for the crystal's own cell, whose atoms were relaxed likewise, but on a k-mesh and with its symmetry kept. That widened the gap by 0.03 eV.", "At a charge of +4 the last holes include some on the host's atoms, up to 6.2 Å from the guest. Their level of 0.08 eV is hardly deeper, if at all, than that of a hole in the perfect crystal, which we estimate at -0.00 eV. So that charge isn't counted. Whether a charge more positive than +1 is stable isn't known.", "At each structure's end our DFT code searched for a lower electronic state, with the net spin free. The atoms were held in that search, so it can miss a state that is lower only once they have moved. For the states that count it found none more than 0.03 eV lower.", "With r²SCAN, VASP also relaxed the states that are stable or nearly so in a larger supercell, of 175 atoms whose images lie 12.8 Å apart, and corrected them likewise. That changed their energies by +0.05 eV at +2, +0.05 eV at +1 and +0.01 eV at 0. HSE06 wasn't run in that cell, and its energies at those charges are given the same changes. Any other charge takes the change of the nearest one that was repeated.", "As the Fermi level rises through the gap, the defect's charge seems to go from +4 to +1, then 0. (+4/+1) isn't settled: at a charge of +3, a further electron may well be held like the one before it, but this method can't show by how much. Whatever that state's energy, the charges +4 and +2 cross 0.18 eV above the valence-band top and 2.88 eV below the conduction-band bottom. The charge of +1 may not be stable at all, since the state at a charge of +3 may lie lower. (+1/0) isn't settled, and came out 0.49 eV above the valence-band top and 2.57 eV below the conduction-band bottom. No negative state was found to be stable in the gap.", "Counting from the valence-band top, the study from r²SCAN's energies, in HSE06's gap of 3.03 eV on r²SCAN's structure, has (+2/+1) at 0.39 eV; (+1/0) at 1.03 eV.", "At a charge of +4, with four unpaired electrons and 89% of the atoms' spin on one Mn and two O, it has 5 O at 1.72 to 1.90 Å, where Ga had 5 O at 1.91 to 1.97 Å. At a charge of +1, with three unpaired electrons and 93% of the atoms' spin on one Mn, it has 5 O at 1.81 to 1.90 Å, where Ga had 5 O at 1.91 to 1.97 Å. At a charge of 0, with four unpaired electrons and 92% of the atoms' spin on one Mn, it has 5 O at 1.90 to 1.97 Å, where Ga had 5 O at 1.91 to 1.97 Å.", "The defect's own relaxation in HSE06 gained 0.90 eV at +4, 0.09 eV at +2, 0.03 eV at +1 and 0.01 eV at 0.", "The following capture's numbers are only for information, and aren't settled, since its level isn't. At a charge of +1 the defect can capture an electron from the conduction-band bottom, which frees 2.57 eV. The atoms then move, by 1.7 amu^½ Å in mass-weighted distance, and give 1.18 eV to phonons, so the emission peaks at 1.39 eV. Of that relaxation, 0.32 eV is the correction for the cell's size, mostly for the ions' polarisation beyond it. The motion and its forces are only those within the cell. By the forces that set off that motion, the phonons' mean energy is 80 meV, and so the Huang–Rhys factor is 15. That makes the band 0.72 eV wide at half its height in the cold, and 0.76 eV at 300 K. The two states' parabolas cross 0.41 eV up, which is the classical barrier to capture without light. Any error in HSE06's gap passes into these energies.", "Where Mn has a partly filled d or f shell, its levels are less sure, since its starting structures and spins come from semilocal functionals, and a hybrid too can misplace such a shell. No run was made at a negative charge, since the search stops where PBEsol shows no level of the defect's own for more electrons, so such a state isn't ruled out.", "These further numbers aren't settled. By HSE06's own states, at +4, +2, +1 and 0, (+4/+1) lies 0.08 eV above the valence-band top.", "HSE06 often makes so wide a gap too narrow, by a few tenths of an eV or, in the widest, by over 2 eV, so levels may lie further from one edge or both than is given, and one just inside the true gap may be missed.", "The search can miss holes that are trapped on separate anions, and the hybrid was given a further start for them only where its notes say so, on one choice of atoms. So a state with several holes may lie lower than any here, by some tenths of an eV or more, which would move or add levels on the valence band's side."], "on DD-RSH-CAM": ["Our DFT code then relaxed the perfect cell and five of the defect's structures in DD-RSH-CAM, on the same lattice. The perfect cell's atoms moved by up to 0.02 Å, which gained 0.06 eV, and the defect's structures were given the same moves beforehand. The valence-band top and the gap of 4.49 eV are DD-RSH-CAM's by our DFT code for the crystal's own cell, whose atoms were relaxed likewise, but on a k-mesh and with its symmetry kept. That widened the gap by 0.06 eV. DD-RSH-CAM's share of exact exchange falls from 100% at short range to 24% at long range, which is the inverse of the crystal's electronic permittivity, and is half way between at 0.3 Å.", "At a charge of +4 the last holes include some on the host's atoms, up to 6.2 Å from the guest. Their level of 0.93 eV is hardly deeper, if at all, than that of a hole in the perfect crystal, which we estimate at 1.10 eV. So that charge isn't counted. Whether a charge more positive than 0 is stable isn't known.", "At each structure's end our DFT code searched for a lower electronic state, with the net spin free. The atoms were held in that search, so it can miss a state that is lower only once they have moved. For the states that count it found none more than 0.03 eV lower.", "With r²SCAN, VASP also relaxed the states that are stable or nearly so in a larger supercell, of 175 atoms whose images lie 12.8 Å apart, and corrected them likewise. That changed their energies by +0.05 eV at +2, +0.05 eV at +1 and +0.01 eV at 0. DD-RSH-CAM wasn't run in that cell, and its energies at those charges are given the same changes. Any other charge takes the change of the nearest one that was repeated.", "As the Fermi level rises through the gap, the defect's charge seems to go from +4 to 0. (+4/0) isn't settled: at a charge of +3, a further electron may well be held like the one before it, but this method can't show by how much. Whatever that state's energy, the charges +4 and +2 cross 1.52 eV above the valence-band top and 2.97 eV below the conduction-band bottom. The charge of 0 may not be stable at all, since the state at a charge of +3 may lie lower. No negative state was found to be stable in the gap.", "Counting from the valence-band top, the study from r²SCAN's energies, in HSE06's gap of 3.0 eV, has (+2/+1) at 0.39 eV; (+1/0) at 1.03 eV. That puts (+2/+1) 2.63 eV and (+1/0) 1.99 eV below HSE06's conduction-band bottom.", "At a charge of +4, with four unpaired electrons and 49% of the atoms' spin on one Mn, it has 5 O at 1.75 to 1.88 Å, where Ga had 5 O at 1.91 to 1.96 Å. At a charge of 0, with four unpaired electrons and 94% of the atoms' spin on one Mn, it has 5 O at 1.90 to 1.98 Å, where Ga had 5 O at 1.91 to 1.96 Å.", "The defect's own relaxation in DD-RSH-CAM gained 2.18 eV at +4, 0.05 eV at +2, 0.03 eV at +1 and 0.01 eV at 0.", "The following capture's numbers are only for information, and aren't settled, since one of its two states isn't counted as stable. At a charge of +1 the defect can capture an electron from the conduction-band bottom, which frees 3.77 eV. The atoms then move, by 1.6 amu^½ Å in mass-weighted distance, and give 1.32 eV to phonons, so the emission peaks at 2.45 eV. Of that relaxation, 0.33 eV is the correction for the cell's size, mostly for the ions' polarisation beyond it. The motion and its forces are only those within the cell. By the forces that set off that motion, the phonons' mean energy is 81 meV, and so the Huang–Rhys factor is 16. That makes the band 0.77 eV wide at half its height in the cold, and 0.81 eV at 300 K. The two states' parabolas cross 1.1 eV up, which is the classical barrier to capture without light. Any error in DD-RSH-CAM's gap passes into these energies. This capture is at the level (+1/0), 0.72 eV above the valence-band top and 3.77 eV below the conduction-band bottom. That isn't among the levels above, since the state at a charge of +1 misses being stable by 0.21 eV where it comes nearest. In that state, with three unpaired electrons and 93% of the atoms' spin on one Mn, it has 5 O at 1.82 to 1.88 Å, where Ga had 5 O at 1.91 to 1.96 Å.", "Where Mn has a partly filled d or f shell, its levels are less sure, since its starting structures and spins come from semilocal functionals, and a hybrid too can misplace such a shell. No run was made at a negative charge, since the search stops where PBEsol shows no level of the defect's own for more electrons, so such a state isn't ruled out.", "These further numbers aren't settled. By DD-RSH-CAM's own states, at +4, +2, +1 and 0, (+4/0) lies 0.93 eV above the valence-band top.", "In our tests on oxides of Zn, Cd or main-group metals, DD-RSH-CAM's gap was usually wider than the measured one, in nine of them by 0.7 eV on average. So this gap may be too wide, and levels may lie nearer one edge or both than is given."]}, "run_times": ["HSE06 single point, with a search for lower states, in our DFT code (63 atoms): 171 s on 8 vCPUs (AMD EPYC).", "HSE06 relaxation, with a search for lower states, in our DFT code (63 atoms): 124 s on 8 vCPUs (AMD EPYC).", "HSE06 band edges of the host in our DFT code (7 atoms): 11 s on 16 vCPUs (AMD EPYC).", "HSE06 relaxation of the host's own cell in our DFT code (7 atoms): 36 s on 8 vCPUs (AMD EPYC).", "HSE06 band edges of the host in our DFT code (7 atoms): 19 s on 8 vCPUs (AMD EPYC).", "HSE06 relaxation, with a search for lower states, in our DFT code, 3 runs (63 atoms): 20 to 35 s each on one H200.", "HSE06 relaxation, with a search for lower states, in our DFT code, 3 runs (63 atoms): 17 to 81 s each on one H100.", "DD-RSH-CAM single point, with a search for lower states, in our DFT code (63 atoms): 296 s on 8 vCPUs (AMD EPYC).", "DD-RSH-CAM relaxation, with a search for lower states, in our DFT code (63 atoms): 214 s on 8 vCPUs (AMD EPYC).", "DD-RSH-CAM band edges of the host in our DFT code (7 atoms): 19 s on 16 vCPUs (AMD EPYC).", "DD-RSH-CAM relaxation of the host's own cell in our DFT code (7 atoms): 60 s on 8 vCPUs (AMD EPYC).", "DD-RSH-CAM band edges of the host in our DFT code (7 atoms): 63 s on 8 vCPUs (Intel Xeon).", "DD-RSH-CAM relaxation, with a search for lower states, in our DFT code, 2 runs (63 atoms): 40 to 107 s each on one H100.", "DD-RSH-CAM relaxation, with a search for lower states, in our DFT code, 4 runs (63 atoms): 21 to 96 s each on one H200.", "HSE06 single point, with a search for lower states, in our DFT code (63 atoms): 17 s on one H200.", "DD-RSH-CAM single point, with a search for lower states, in our DFT code (63 atoms): 25 s on one H100.", "HSE06 single point of a reference in our DFT code, 2 runs (4 to 29 atoms): 37 to 1,838 s each on 8 vCPUs (AMD EPYC).", "r²SCAN single point, with a search for lower states, in our DFT code, 4 runs (63 atoms): 30 to 70 s each on 8 vCPUs (AMD EPYC).", "r²SCAN single point of a reference in our DFT code, 2 runs (4 to 29 atoms): 4 to 104 s each on 8 vCPUs (AMD EPYC)."]}